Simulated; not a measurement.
{"property": "core-level binding energies and their shifts (XPS)", "surface": "hydroxylated anatase TiO₂(001), with 4.7 terminal OH per nm²", "species": "What this step leaves on the surface.", "step": "First ligand exchange, on hydroxylated anatase TiO₂(001), with 4.7 terminal OH per nm²: SiH₂Cl₂ binds at O–H and loses Cl as HCl", "equation": "O–H* + SiH₂Cl₂ → O–SiH₂Cl* + HCl", "notation": "A star marks what is bound to the surface.", "molecules": ["SiH₂Cl₂, dichlorosilane (DCS)", "HCl, hydrogen chloride"], "structure_from": "r²SCAN+rVV10 in our DFT code relaxed it, after a search with a learned potential. In that functional the step's energy is -0.30 eV, where a negative one is downhill. That doesn't show that the step occurs, and the product may have lower forms.", "series": ["Core levels after a step on several surfaces: SiH₂Cl₂ binds at X–H and loses Cl as HCl, changing the surface", "Core levels after a step on hydroxylated anatase TiO₂(001), with 4.7 terminal OH per nm²: SiH₂L₂ binds at O–H and loses L as HL, changing the ligand L", "Core levels after a step on hydroxylated anatase TiO₂(001), with 4.7 terminal OH per nm²: a precursor of Si binds at O–H and loses Cl as HCl, changing the rest of the precursor"], "slab": "The slab was cut from the bulk crystal, with 4 trilayers, of which the lowest 2 are held. Split water has opened every third row of its Ti–O–Ti bridges, at places that were sought with the learned potential PET-MAD and ranked in r²SCAN+rVV10. Its back has the same ending, which is held too. Here its cell has 78 O, 36 Ti, 13 H, Si and Cl in all, on 1.28 nm², which makes 0.78 of the added species per nm². The spacing of the opened rows is this cell's, and the slab leaves out the real clean face's reconstruction. One OH in six gives no hydrogen bond.", "definition": "A binding energy is the energy that takes one electron out of that atom's core shell, with the other electrons relaxed and the nuclei held, as in the main line of an X-ray photoelectron spectrum (XPS). It counts from the clean face's vacuum level, with the substrate's own lines held where they are on the clean face, as spectra are aligned in practice. A measured spectrum counts from the sample's Fermi level, and so lies several eV lower, so it's the distances between the lines here, the substrate's included, that compare with one. A shift is this line less the other, so that a positive one is a higher binding energy. Its initial-state part is the change in the depth of the shell's Kohn–Sham level without a hole, and its final-state part is the rest, which is negative where the hole is better screened. Satellites, multiplets and vibrations are left out.", "method": "Plane-wave PAW DFT in VASP 6.6.1, in r²SCAN, HSE06 and PBEsol, all on that one structure, with a cutoff of 450 eV, real-space projectors, Gaussian smearing of 0.05 eV, a shifted 2×2 mesh, and the Coulomb kernel cut off across the vacuum. The PAW files are O, Ti_sv, H, Si_GW and Cl_GW. Each energy is the difference of two self-consistent total energies, with and without the hole (ΔSCF). The hole is spherical and has no spin, and the rest of the core is frozen. The runs have no spin. The electron leaves the slab. Our own classical correction turns the thin slab, with a hole in every cell, into a thick solid with one hole. It treats the hole as a charge in a layered dielectric (after Komsa and Pasquarello, Phys. Rev. Lett. 110, 095505, 2013), whose permittivity is the slab's own answer to a field in r²SCAN. With a hole the bands' fillings are held, with few or no empty bands, so VASP's warnings of too few bands and of their order are expected. The energy is minimised until a step gains under 3 meV, or for at most 16 steps (twice, if those still gain over 30), in PBEsol from the ground state's orbitals, and then in each other functional from the last one's. That aims at the state which grows out of the ground state, though where the hole pulls an empty level down, electrons can drift into it. HSE06 took one point of that mesh, plus r²SCAN's change from there to the whole mesh. Charges are Bader's, from critic2, and count the hole's own. They're only a rough guide to a shift, since a hole makes its atom's basin swell, and the border between two atoms of one element moves easily. So a species' gain of Bader electrons overstates what the hole draws from the slab, most of all where its atom is bonded to the surface. A bond here is a distance within about 0.4 Å of the sum of two covalent radii. For H that is 0.3 Å, so a line's fragment may be named without an H that bridges to the surface.", "scale": "The calculation gives only differences, so each functional is made to match one measured line of each element, which no shift depends on: Si 2p3/2 at 107.1 eV in SiH4 gas (our estimate from the 107.3 eV that Ozaki et al., 2016 give for Si 2p, which we take for the doublet's centre); Cl 2p3/2 at 207.39 eV in HCl gas (as given by Beach, 1985); O 1s at 539.9 eV in H2O gas (as given by Ozaki et al., 2016); Ti 2p3/2 at 453.8 eV from the Fermi level in titanium (as given by the X-Ray Data Booklet), with HSE06 made to match r²SCAN on TiCl4 gas instead. ", "known_errors": "Our lab check was on OH, water and small molecules on oxides, half of them on TiO₂. r²SCAN missed 14 measured shifts between two lines of one element in one sample by 0.30 eV on average, or 11% of their mean size (HSE06 by 0.31 eV and PBEsol by 0.29 eV), and by 1.1 at most, and had the right sign in 14 of the 14 of 0.2 eV or more. It missed 4 distances between lines of unlike elements by 0.34 eV on average, or 0.16% (HSE06 by 0.26 eV and PBEsol by 0.53 eV), and by 0.5 at most. That met our own marks. It had no case like this one, with such a species on this sort of substrate, so these values' errors may be larger. The scale of Ti is set in a metallic crystal, and carries over to other materials less well. On such scales r²SCAN's binding energies of gases were off from measurements by -0.1 to +0.1 eV for Sn, -1.2 to -0.3 eV for Ti, -1.1 to -0.3 eV for Cr, +0.3 to +0.4 eV for Fe and +0.2 to +0.9 eV for Co (at most 0.3%), and no other element was tested. A distance between such a line and another element's has that error too, and shifts between like compounds should be surer. On the molecules by which we chose the PAW files, r²SCAN's shifts differed on average from those of all-electron PySCF, whose whole core relaxes, by 0.18 eV for Si (7%; 6 molecules; 0.11 eV in the final-state part alone), 0.09 eV for Cl (3%; 7 molecules; 0.03 eV in the final-state part alone), 0.03 eV for O (2%; 8 molecules; 0.05 eV in the final-state part alone) and 0.09 eV for Ti (3%; 3 molecules; 0.10 eV in the final-state part alone). In tests on a few insulators and semiconductors, a line moved by 0.03 eV on average and 0.16 at most with the holes twice as far apart, at the same coverage (21 holes, in PBEsol); by 0.03 eV on average and 0.10 at most with a thicker slab (9 holes, in PBEsol); by 0.01 eV on average and 0.08 at most with a finer k-mesh (15 holes, in PBEsol); by 0.03 eV on average and 0.13 at most with a cutoff of 600 eV and exact projectors (9 holes, in r²SCAN). Between our thin slabs of one compound, the distance of the substrate's own lines from each other varies by up to about 0.4 eV (0.7 in SrTiO₃). No shift of a surface species from a free molecule was checked against measurements, and such a one also has the error of the face's vacuum level. The lines are for this coverage, and include the field of the species in the other cells. In three PBEsol tests outside metals, a quarter of the coverage moved a line by 0.14 to 0.37 eV, or 14 to 27% of the species' change to the vacuum level. A line also depends on its structure: bonds 0.02 Å shorter moved one molecule's Hf 4f by 0.22 eV.", "doubts_on_the_structure": ["Each line's atom is described by its bonds in the structure that was used."], "substrate": {"about": "Its own lines are of a hole on one atom near the clean slab's middle, which is only 5 Å under its outermost atoms, moved by their initial-state shifts to the mean of that element's atoms there.", "binding_energy_eV": {"Ti 2p3/2": {"r²SCAN": 463.5, "HSE06": 463.84, "PBEsol": 463.03}, "O 1s": {"r²SCAN": 535.65, "HSE06": 535.76, "PBEsol": 535.69}}, "standard_deviation_of_those_atoms'_levels_in_r²SCAN_eV": {"Ti": 0.06, "O": 0.12}, "electronic_permittivity_in_the_slab's_middle_in_r²SCAN": 5.6, "change_of_the_vacuum_level_from_the_clean_face's_in_r²SCAN_eV": 0.16}, "lines": [{"line": "Si 2p3/2", "atom": "Si1", "which_is": "Si in ClH2Si, bonded to 2 H and Cl, and to O of the surface", "atoms_like_it_with_itself": 1, "bond_lengths_ang": {"H": [1.47, 1.48], "Cl": [2.05], "surface O": [1.64]}, "height_over_the_clean_face's_outermost_heavy_atom_ang": 1.6, "binding_energy_eV": {"r²SCAN": 107.32, "HSE06": 107.4, "PBEsol": 107.17}, "shifts": [{"from": "free SiH2Cl2's Si bonded to 2 H and 2 Cl", "eV": {"r²SCAN": -1.53, "HSE06": -1.49, "PBEsol": -1.56}, "initial-state_part_in_r²SCAN_eV": -0.42, "final-state_part_in_r²SCAN_eV": -1.11}], "in_r²SCAN": {"bader_charge_without_and_with_the_hole_e": [2.84, 2.31], "species'_gain_of_bader_electrons_with_the_hole": 0.26, "correction_for_the_hole's_images_already_included_eV": 2.86}}, {"line": "Cl 2p3/2", "atom": "Cl2", "which_is": "Cl in ClH2Si, bonded to Si", "atoms_like_it_with_itself": 1, "bond_lengths_ang": {"Si": [2.05]}, "height_over_the_clean_face's_outermost_heavy_atom_ang": 2.1, "binding_energy_eV": {"r²SCAN": 205.11, "HSE06": 205.12, "PBEsol": 205.07}, "shifts": [{"from": "free SiH2Cl2's Cl bonded to Si", "eV": {"r²SCAN": -1.35, "HSE06": -1.32, "PBEsol": -1.39}, "initial-state_part_in_r²SCAN_eV": -0.26, "final-state_part_in_r²SCAN_eV": -1.09}], "in_r²SCAN": {"bader_charge_without_and_with_the_hole_e": [-0.76, 0.04], "species'_gain_of_bader_electrons_with_the_hole": 0.11, "correction_for_the_hole's_images_already_included_eV": 2.94}}, {"line": "O 1s", "atom": "O3", "which_is": "surface O bonded to Ti, and to Si of the species", "atoms_like_it_with_itself": 1, "bond_lengths_ang": {"Ti": [1.86], "species Si": [1.64]}, "hydrogen_bonds": ["accepted from O, 1.64 Å from the H"], "height_over_the_clean_face's_outermost_heavy_atom_ang": 0.1, "binding_energy_eV": {"r²SCAN": 536.67, "HSE06": 536.69, "PBEsol": 536.71}, "shifts": [{"from": "the substrate's own line", "eV": {"r²SCAN": 1.02, "HSE06": 0.94, "PBEsol": 1.02}, "initial-state_part_in_r²SCAN_eV": 0.02, "final-state_part_in_r²SCAN_eV": 1.0}], "in_r²SCAN": {"bader_charge_without_and_with_the_hole_e": [-1.4, -0.84], "correction_for_the_hole's_images_already_included_eV": 2.59}}], "agreement_of_the_functionals": {"shifts_whose_sign_they_agree_on": 3, "shifts_whose_sign_they_disagree_on": 0, "their_mean_span": "0.08 eV, or 6% of the shifts' mean size"}, "clean_face's_top_atoms'_binding_energies_in_r²SCAN_eV": ["O bonded to H and Ti, 0.1 Å deep: 536.17", "O bonded to H and Ti, 0.1 Å deep: 536.97", "O bonded to 2 Ti, 0.9 Å deep: 535.73", "O bonded to 3 Ti, 1.9 Å deep: 535.79", "O bonded to 3 Ti, 3.5 Å deep: 535.63"], "structure": {"about": "In Å, with z along the outward normal. The atoms with lines are numbered, and the rest of the species and the slab's nearest atoms follow.", "cell_ang": [[11.325, 0.0, 0.0], [0.0, 11.325, 0.0], [0.0, 0.0, 24.0]], "atoms": ["Si1 0.00 0.00 0.00", "Cl2 1.69 1.07 0.44", "O3 0.09 -0.55 -1.55", "H -0.06 -1.17 0.89", "H -1.16 0.89 0.15", "H 0.22 -2.18 -1.69", "Ti 0.14 0.39 -3.15", "O 0.39 -3.14 -1.83", "O -1.76 0.09 -3.55", "O 0.12 2.07 -2.61", "O 2.02 0.09 -3.56"]}, "run_times": ["the ground state of a slab in VASP, in PBEsol and then r²SCAN, with its answer to a field (129 atoms): 1,294 s on 16 vCPUs (AMD EPYC).", "the ground state of a slab in VASP, in PBEsol and then r²SCAN and then HSE06 (129 atoms): 5,182 s on 16 vCPUs (AMD EPYC).", "a core hole of a slab in VASP, in PBEsol and then r²SCAN, 3 runs (129 atoms): 633 to 803 s each on 16 vCPUs (AMD EPYC, Intel Xeon).", "a core hole of a slab in VASP, in PBEsol and then r²SCAN and then HSE06, 3 runs (129 atoms): 2,320 to 3,680 s each on 16 vCPUs (AMD EPYC, Intel Xeon)."]}